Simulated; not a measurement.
{"formula": "CaNiRuAs2", "space_group": "I-4m2", "property": "Mössbauer parameters", "of": {"nucleus": "99Ru"}, "method": {"name": "r²SCAN", "program": "dft", "known_error": "In our tests its isomer shifts missed 11 measured ones by 0.06 mm/s on average, of a range of 1.9."}, "notes": ["The parameters are for atoms at rest. Velocities are for the γ ray of 89.4 keV. The coupling is eQVzz, for the excited level's tabulated quadrupole moment Q of +231 mb (Stone, IAEA, INDC(NDS)-0833, 2021).", "The hyperfine field rests on the calculated magnetic order, leaves out its orbital and dipolar parts, which can be as large, and isn't given as a value. In our tests on two oxides, with parallel spins, it was 0.9 and 2.9 times the measured one.", "The isomer shift is against Ru metal, from the density at the nucleus by a straight line that is fitted to the measured shifts of 11 sites. Four of those are complex ions, which we calculated in salts of our own choice. We haven't compared this nucleus's calculated couplings with measured ones.", "The gradients are those of the magnetic state, whose order, uneven filling of the orbitals or slight distortion can give a site a gradient or an asymmetry that the structure's symmetry forbids."], "caution": "The crystal's structure or ground state is in some doubt; see the notes after the results.", "structure": {"cell": {"a": 3.924, "c": 11.61}, "sites": [["Ca", "2a", 0, 0, 0], ["Ni", "2c", 0, 0.5, 0.25], ["Ru", "2d", 0, 0.5, 0.75], ["As", "4e", 0, 0, 0.3675]], "relaxed_in": "r²SCAN", "starting_structure": "a calculated one from the Alexandria database"}, "values": {"sites": {"Ru": {"isomer_shift_mm_per_s": -0.46, "quadrupole_coupling_mm_per_s": -0.02, "Vzz_1e21_V_per_m2": -0.21, "asymmetry": 0, "Vzz_axis": "along c", "contact_hyperfine_field_T": null}}}, "ground_state": {"method": "r²SCAN", "program": "dft", "energy_above_hull_meV_per_atom": 70, "magnetic_order": "ferromagnetic", "kind_of_order_is_decided_in_this_method": false}, "notes_on_the_results": {"notes": ["At Ru the calculation gives a contact hyperfine field of −2.2 T, counted as positive along the crystal's net spin moment.", "By Löwdin's projections, Ru's d orbitals hold 7.52 electrons, and dxy + dx²−y² − (dxz + dyz)/2 − dz² is −0.11, with z along the axis of Vzz. These counts move charge from anions to cations, so they compare only between sites with like neighbours, and to about 0.03 electron. A positive imbalance makes Vzz more positive, but uneven p orbitals, which aren't counted, often outweigh it.", "The remaining notes are on the crystal's structure and ground state.", "The magnetic order is undecided, since the lowest states are too close to rank with confidence. DFT often gives a metal weak moments that the real one lacks, so this one's may not be real."]}, "run_times": {"this_property": ["r²SCAN single point with electric field gradients (5 atoms, 4,608 k-points, spin-polarised): 1.7 min on 16 vCPUs (Intel Xeon).", "r²SCAN single point with electric field gradients (5 atoms, 2,048 k-points, spin-polarised): 2.4 min on 4 vCPUs (Intel Xeon).", "r²SCAN single point (5 atoms, 972 k-points, spin-polarised): 2.8 min on 4 vCPUs (Intel Xeon).", "Together these used 48 vCPU-minutes."]}}